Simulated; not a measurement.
{"title": "A matched pair for the selective deposition of HfO₂: HfCp(NMe₂)₃, with OctPO₃H₂ as the inhibitor, on Ru(0001) and on HfO₂", "precursor": "HfCp(NMe₂)₃ [(cyclopentadienyl)tris(dimethylamido)hafnium]", "inhibitor": "OctPO₃H₂ [octylphosphonic acid]", "co-reactant": "H₂O [water]", "series": ["Selective deposition: HfCp(NMe₂)₃ [(cyclopentadienyl)tris(dimethylamido)hafnium], after each inhibitor, on two surfaces. The first is bare Ru(0001), and the second is amorphous HfO₂ with 6.7 OH per nm²"], "method": "Plane-wave PAW DFT, on periodic slabs. Learned potentials quenched any glass and proposed the poses and paths, and r²SCAN+rVV10 refined the lowest, so it gives the structures, bond lengths and charges. The other functionals' energies are single points on those structures, with hybrids only where the slab has a gap. A lower pose or path may exist, and only a few sorts of first reaction were searched. On a layer those were up to three sorts at what is left of the surface, and one attack on the inhibitor.", "known_errors": "Such calculations failed our test of whether they predict a measured selectivity. A kinetic rule, which we fixed beforehand, turned their energies into a call of growth on one surface, on the other, or with no selectivity. It was right for 22 of 50 published cases (44%), where always saying “no selectivity” is right for 25. Of the 25 selective cases it got 6 and had 3 backwards, and it called 9 of the other 25 selective. Where all the functionals agreed it was right for 19 of 38. On 24 further cases it got 11, as does that same guess. This tests the slabs, the energies and that rule together, and says nothing of any one energy's accuracy. The simpler comparisons of rates that are given here weren't tested themselves, and neither they nor the methods' agreement should be read as a forecast of whether or where a film grows. Each surface is one small, ideal patch, which is taken to stay as it is. A rate is that of the most reactive site that was found, however scarce, so a face with few such sites can seem as reactive as one with many. Steps, grain boundaries, dirt, later reactions, the precursor's decomposition in the gas and the growth of nuclei are left out, so a ratio of first steps' rates isn't a film's selectivity. This method's transition states missed our check against measurements: r²SCAN+rVV10 put 18 of 19, mostly of small molecules on silicon and metals, lower against the gas than experiments do, and was off by 0.38 eV on average (76% of their mean size, or 3.7 decades in a rate at 250 °C), and rev-vdW-DF2 by 0.30 eV (59%). A second check judged r²SCAN+rVV10's mean errors by pass marks that we fixed beforehand. Its measurements are mostly of small molecules, and its desorptions mostly of weakly bound ones, near 200 K. The 55 free-energy barriers to desorption from metals were 22% off, mostly too high, which passes, but is no better than guessing one value for all (rev-vdW-DF2 was 30% off, mostly too low, and misses). Without Au and Ag r²SCAN+rVV10's error is 32%, which would miss. The 31 on bare oxides and graphite were 18% off, which passes (rev-vdW-DF2 was 29% off, and misses). The 20 prefactors of desorption were 1.5 decades off, mostly too high, which only just passes, but is no better than guessing one value for all. The 16 free-energy barriers to a first reaction on metals were 26% off, mostly too low, which misses (rev-vdW-DF2 was 26% off, mostly too low, and misses). The 14 free-energy barriers to a layer's decomposition on metals were 51% off, mostly too high, which misses, and is no better than guessing one value for all (rev-vdW-DF2 was 50% off, and misses). The worst was four times too high, in a perfect layer that left its fragments no free site, and 3 more layers gave no value. The 10 chances that a precursor reacts at a collision were 4.2 decades off, too high in 8, which misses, and is no better than guessing one value for all (rev-vdW-DF2 was 4.0 decades off, too high in 8, and misses). About half of those references are our estimates from the dose that saturates a face, whereas the calculation is for its best site. The 12 chances that H₂ or CH₄ reacts at a collision with a metal were 1.6 decades off, too high in 12, which passes (rev-vdW-DF2 was 1.0 decades off, too high in 10, and passes). The 43 full layers' densities were 27% off, which misses. On metals the outcome was right for 42 of 43 molecules that react on heating, and 18 of 27 that leave whole, which misses. Another 5 of its slowest cases hadn't ended. No rate was checked for a precursor of Mo, Ru or Hf, on a native oxide, or for any precursor on a layer.", "definitions": "Energies are electronic ones, in eV, with no zero-point term. A binding energy, a top and a reaction energy count from the surface and the molecule apart, and are negative where they lie lower. A reaction's top is its highest saddle, or what stands in for one, and its products may lie higher still. Its barrier is that top above the whole molecule's bound state, as it's given. No barrier was searched between that state and the gas or a path's start, so the desorption barrier is taken as the binding's size. A reaction's values are those of the site where its path was followed, and its product may lie lower at another. A table of the fastest reaction's rates takes each method's own fastest at each temperature. But on a layer each reaction's way in from the gas was followed too, and gives the top where it's the harder step. A layer's loss counts from the intact layer, with any co-reactant apart. It's that of one of the better-held molecules, so a weaker one may go sooner, and the last ones later. A method that has no value for it is given r²SCAN+rVV10's in the fates. Those and the uptakes are a freshly dosed layer's, before any co-reactant. A star marks what is bound to the surface, and ·H a molecule or ligand that has taken up a hydrogen.", "rates": {"about": "Rates are by transition-state theory, from each named method's energies on r²SCAN+rVV10's structures, with a value for each temperature. The spread is the range of the methods' logarithms. rev-vdW-DF2 and optB88-vdW are close kin, so their agreement shows little. Gases are ideal, with their translation, rigid rotation, symmetry number and spin. Calculated vibrations are r²SCAN+rVV10's harmonic ones, of the whole molecule and of the surface's light atoms that it engages. A small imaginary one counts as real, and any under 50 cm⁻¹ is raised to that. Estimated vibrations come from a rule of ours, which turns a gas's rigid motions into soft vibrations and is fitted to calculated ones, so their prefactors are only typical ones. On 919 calculated states, most of them outside that fit, it misses the free energy's thermal part by 12% on average (about 13-fold in a rate at 280 °C), and by far more with bulky ligands, so it's shifted to match a like calculated state where there is one. For a bulky precursor that is bonded or reacting on an insulator's layer, that shift instead comes from fits of ours to how tightly its structure is held, made on about 4,000 calculated states. With each face left out in turn, they miss those states' thermal part by 5% on average (about threefold in a rate at 250 °C). They're less sure in the most crowded states, and at a top that is no saddle. On a conductor's layer the same fits are used, and are less sure, since they were made on insulators. They're corrected there by half of their mean miss on the clean face, for that precursor or else for others. Every site is taken to cover 0.2 nm², to match the calculated one, to ignore its neighbours and to trap each molecule that strikes it while it's empty. Desorption follows from that by detailed balance. “At once” marks a constant over kT/h, about 10¹³ s⁻¹, where this theory fails and no spread is given. A reaction's rate is how fast an unreacted site is converted for good, if that were its only reaction. A product can fall back until its by-product leaves, or until a further step uses it up, which is assumed to take a second. Only the time that a site spends unreacted is counted, so a rate can exceed that step's. A layer's group that leaves as a molecule counts as lost only once it's in the gas. An H atom that splits off an arriving molecule on a metal is assumed not to return. The rate includes the wait for a molecule, so it can't exceed the collisions, and methods that all reach that limit may still differ on the barrier. Tunnelling, other conformers and a weakly bound molecule's free gliding are left out, so the spread isn't the whole error. These are single steps on an ideal face, and not rates of growth.", "celsius": [150, 250, 350], "pressures_Pa": {"precursor": 10, "inhibitor": 100, "co-reactant": 100}}, "surfaces": {"Ru(0001)": {"is": "bare Ru(0001)", "work_function_eV": {"r²SCAN+rVV10": 5.15}}, "HfO₂": {"is": "amorphous HfO₂ with 6.7 OH per nm²", "note": "This is one patch of 1.2 nm² of one glass, whose sites differ from each other and from other patches'.", "slab's_band_edges_from_the_vacuum_eV": {"r²SCAN+rVV10": {"highest_filled": -5.69, "lowest_empty": -1.4}, "HSE06-D3(BJ)": {"highest_filled": -6.39, "lowest_empty": -1.07}}}}, "precursor_on_the_clean_surfaces": {"HfO₂": {"cell": "1.19 nm², 105 atoms before the gas, 1×1 k-points and 540 eV", "doubts": ["Some of these results are doubtful; see the notes after them."], "whole_molecule": {"held_by": "1 bond between its Hf and the face's O, 1 bond between its N and the face's Hf and 1 hydrogen bond between its N and the face's H", "shortest_distances_Å": {"its Hf to the face's O": 2.12, "its N to the face's Hf": 2.43, "its N to the face's H": 1.7}, "its_most_stretched_bond": "Hf–N, by 14%", "bader_charge_of_the_bound_molecule_e": 0.07, "binding_energy_eV": {"r²SCAN+rVV10": -1.75, "rev-vdW-DF2": -1.42, "optB88-vdW": -1.76, "HSE06-D3(BJ)": -1.78, "ωB97M-V": -1.88, "spread": "0.46 eV (26%)"}, "vibrations": "calculated"}, "fastest_reaction_by_r²SCAN+rVV10_at_250_C": {"equation": "O–H* + HfCp(NMe₂)₃ → O–Hf(C₅H₅)(NMe₂)₂* + HNMe₂", "doubts": ["Some of these results are doubtful; see the notes after them."], "sort": "exchange of its NMe₂ with the face's O–H", "lengths_at_its_top_Å": {"O–H, parting": 1.12, "H–N, forming": 1.45, "Hf–O, forming": 2.11}, "reaction_energy_with_the_by_product_in_the_gas_eV": {"r²SCAN+rVV10": -1.68, "rev-vdW-DF2": -1.4, "optB88-vdW": -1.63, "HSE06-D3(BJ)": -1.87, "ωB97M-V": -1.83, "spread": "0.47 eV (28%)"}, "the_same_with_the_product_settled_to_a_lower_form_which_the_rates_do_not_use_eV": {"r²SCAN+rVV10": -1.89, "rev-vdW-DF2": -1.62, "optB88-vdW": -1.85, "HSE06-D3(BJ)": -2.09, "ωB97M-V": -2.02, "spread": "0.47 eV (25%)"}, "desorption_barrier_of_the_by_product_eV": {"r²SCAN+rVV10": 0.79, "rev-vdW-DF2": 0.63, "optB88-vdW": 0.79, "HSE06-D3(BJ)": 0.6, "ωB97M-V": 0.87, "spread": "0.27 eV (34%)"}, "vibrations": "calculated", "log10_prefactor_per_second_at_250_C": 12.5, "notes_on_the_results": {"doubts": ["Another proposed path, which might be lower, came to nothing in DFT."]}}, "other_reactions": [{"equation": "HfCp(NMe₂)₃ → Hf(C₅H₅)(NMe₂)₂* + NMe₂*", "doubts": ["Some of these results are doubtful; see the notes after them."], "notes_on_the_results": {"doubts": ["No barrier was found.", "At 250 °C its product mostly falls back.", "Its path starts from a shallow minimum 1.08 eV above the bound molecule in r²SCAN+rVV10, so a molecule that has settled needs at least that much.", "On its path the molecule comes near its periodic image, so the values include that contact.", "Its reaction energy is that of a lower form of the product, to which no way was calculated."]}}, {"equation": "O–H* + HfCp(NMe₂)₃ → O–Hf(NMe₂)₃* + CpH", "doubts": ["Some of these results are doubtful; see the notes after them."], "r²SCAN+rVV10": {"reaction_energy_with_the_by_product_in_the_gas_eV": -0.36, "the_same_with_the_product_settled_to_a_lower_form_which_the_rates_do_not_use_eV": -1.19}, "notes_on_the_results": {"doubts": ["On its path the molecule comes near its periodic image, so the values include that contact."]}}], "notes_on_the_results": {"doubts": ["The face has rearranged under the bound molecule, in that 1 of its Hf–O bonds parted. The binding includes that, and no barrier to it was searched for."]}}}, "inhibitor_on_the_clean_surfaces": {"Ru(0001)": {"cell": "1.57 nm², 100 atoms before the gas, 3×3 k-points and 540 eV", "doubts": ["Some of these results are doubtful; see the notes after them."], "whole_molecule": {"held_by": "1 bond between its O and the face's Ru", "shortest_distances_Å": {"its O to the face's Ru": 2.14}, "its_most_stretched_bond": "O–H, by 3%", "bader_charge_of_the_bound_molecule_e": -0.1, "binding_energy_eV": {"r²SCAN+rVV10": -2.33, "rev-vdW-DF2": -1.88, "optB88-vdW": -2.06, "spread": "0.45 eV (19%)"}, "vibrations": "calculated", "desorption": {"log10_prefactor_per_second_at_250_C": 20.3, "log10_rate_constant_per_second": {"r²SCAN+rVV10": [-7.8, -2.4, 1.2], "rev-vdW-DF2": [-2.5, 1.9, 4.9], "optB88-vdW": [-4.6, 0.2, 3.4], "spread": [5.3, 4.3, 3.7]}}}, "fastest_reaction_by_r²SCAN+rVV10_at_250_C": {"equation": "OctPO₃H₂ → C₈H₁₈O₃P* + H*, by O–H scission", "doubts": ["Some of these results are doubtful; see the notes after them."], "sort": "scission of its O–H bond", "lengths_at_its_top_Å": {"O–H, parting": 1.24}, "bader_charge_of_the_gas's_atoms_at_its_end_e": -0.94, "reaction_energy_eV": {"r²SCAN+rVV10": -3.31, "rev-vdW-DF2": -2.7, "optB88-vdW": -2.87, "spread": "0.61 eV (18%)"}, "vibrations": "calculated", "log10_prefactor_per_second_at_250_C": 12.9, "notes_on_the_results": {"doubts": ["On its path the molecule comes near its periodic image, so the values include that contact."]}}, "other_reactions": [{"equation": "OctPO₃H₂ → C₈H₁₈O₃P* + H*, by C–H scission", "doubts": ["Some of these results are doubtful; see the notes after them."], "r²SCAN+rVV10": {"reaction_energy_eV": -2.84}, "notes_on_the_results": {"doubts": ["On its path the molecule comes near its periodic image, so the values include that contact.", "Its reaction energy is that of a lower form of the product, to which no way was calculated."]}}], "notes_on_the_results": {"doubts": ["The bound molecule comes within 2.5 Å of its periodic image, so its energy includes that contact."]}}, "HfO₂": {"cell": "2.39 nm², 210 atoms before the gas, 1×1 k-points and 540 eV", "whole_molecule": {"held_by": "1 bond between its O and the face's Hf and 2 hydrogen bonds between its H and the face's O", "shortest_distances_Å": {"its O to the face's Hf": 2.15, "its H to the face's O": 1.46}, "its_most_stretched_bond": "O–H, by 9%", "bader_charge_of_the_bound_molecule_e": -0.06, "binding_energy_eV": {"r²SCAN+rVV10": -2.39, "rev-vdW-DF2": -2.06, "optB88-vdW": -2.37, "HSE06-D3(BJ)": -2.52, "ωB97M-V": -2.33, "spread": "0.46 eV (19%)"}, "vibrations": "calculated", "desorption": {"log10_prefactor_per_second_at_250_C": 22.2, "log10_rate_constant_per_second": {"r²SCAN+rVV10": [-5.9, -0.5, 3.1], "rev-vdW-DF2": [-2.0, 2.7, 5.8], "optB88-vdW": [-5.7, -0.3, 3.3], "HSE06-D3(BJ)": [-7.5, -1.8, 2.1], "ωB97M-V": [-5.2, 0.1, 3.6], "spread": [5.5, 4.5, 3.7]}}}, "fastest_reaction_by_r²SCAN+rVV10_at_250_C": {"equation": "OH* + OctPO₃H₂ → C₈H₁₈O₃P* + H₂O, with further changes of bonds", "doubts": ["Some of these results are doubtful; see the notes after them."], "sort": "condensation of its O–H with the face's O–H group", "reaction_energy_with_the_by_product_in_the_gas_eV": {"r²SCAN+rVV10": -2.58, "rev-vdW-DF2": -2.25, "optB88-vdW": -2.57, "HSE06-D3(BJ)": -2.73, "ωB97M-V": -2.67, "spread": "0.48 eV (19%)"}, "desorption_barrier_of_the_by_product_eV": "The products lie under 0.1 eV higher apart than where the path ended, which may be a strained state.", "vibrations": "calculated and estimated", "notes_on_the_results": {"doubts": ["Its energy rises all the way to its products, with no transition state.", "Another proposed path, which might be lower, came to nothing in DFT.", "Bonds other than its own changed too, and the energies include that."]}}, "other_reactions": [{"equation": "OctPO₃H₂ → PC₈H₁₈O₃* + H*", "no_result": "DFT followed it, but its top, its product or its rate was unsound, so its values are left out. As calculated it wasn't clearly faster than those that are given, though it might be."}, {"equation": "OctPO₃H₂ → C₈H₁₈O₃P* + H*, by O–H scission", "doubts": ["Some of these results are doubtful; see the notes after them."], "r²SCAN+rVV10": {"reaction_energy_eV": -2.91}, "notes_on_the_results": {"doubts": ["At 250 °C its product mostly falls back.", "Another proposed path, which might be lower, came to nothing in DFT.", "A path with a saddle 0.11 eV lower was passed over, for its poorer product or its other stages."]}}]}}, "inhibitor_layers": {"Ru(0001)": {"form": "a layer of PC₈H₁₈O₃ from OctPO₃H₂, held by O–Ru bonds (OctPO₃H₂ → PC₈H₁₈O₃* + ½ H₂)", "molecules_in_the_cell": 9, "molecules_per_nm2": 5.7, "height_Å": 14.0, "bonds_to_the_face": {"O–Ru": {"for_each_molecule": 2.4, "mean_Å": 2.17}}, "share_of_the_face_hidden_from_above": 1.0, "widest_opening_from_above_Å": 0.0, "widest_opening_with_one_missing_Å": 0.5, "loss_by_heat": {"equation": "3 PC₈H₁₈O₃* → P₂C₁₆H₃₅O₅* + PC₈H₁₇O₃* + H₂O*", "doubts": ["An acid's layer on a metal may also decompose by C–H scission, which wasn't searched, and so may go far sooner than this.", "Some of these results are doubtful; see the notes after them."], "reaction_energy_eV": {"r²SCAN+rVV10": 0.81, "rev-vdW-DF2": 0.71, "optB88-vdW": 0.69, "spread": "0.12 eV (15%)"}, "vibrations": "calculated and estimated", "log10_rate_of_crossing_its_top_per_molecule_per_second": {"r²SCAN+rVV10": [-4.5, -1.1, 1.3], "rev-vdW-DF2": [-1.8, 1.1, 3.1], "optB88-vdW": [-1.7, 1.2, 3.1], "spread": [2.8, 2.3, 1.8]}, "notes_on_the_results": {"doubts": ["By r²SCAN+rVV10 at 250 °C its product mostly falls back, so its rate of crossing is an upper limit on its decomposing by this path.", "Bonds changed as its surface was relaxed, so that may differ from its description.", "Bonds other than its own changed too, and the energies include that.", "In 3 PC₈H₁₈O₃* → P₂C₁₆H₃₅O₅* + PC₈H₁₇O₃* + H₂O* nothing was followed to the gas. Its products lie where the path ended, which may be far above their lowest places. So the molecule may decompose nearly as fast as it crosses that top."]}}}, "HfO₂": {"form": "a layer of PC₈H₁₇O₃ and H from OctPO₃H₂, held by O–Hf bonds, in place of some of the face's OH (OctPO₃H₂ + OH* → PC₈H₁₇O₃* + H* + H₂O)", "doubts": ["Some of these results are doubtful; see the notes after them."], "height_Å": 10.9, "bonds_to_the_face": {"O–Hf": {"for_each_molecule": 2.2, "mean_Å": 2.2}}, "hydrogen_bonds": {"the face's O–H to its O": {"for_each_molecule": 0.2, "mean_Å": 1.49}, "its O–H to the face's O": {"for_each_molecule": 0.3, "mean_Å": 1.55}}, "share_of_the_face_hidden_from_above": 1.0, "widest_opening_from_above_Å": 0.0, "widest_opening_with_one_missing_Å": 0.2, "face's_protons_left_in_the_cell": {"O–H": 3}, "loss_by_heat": {"equation": "OctPO₃H₂* → OctPO₃H₂", "doubts": ["Some of these results are doubtful; see the notes after them."], "reaction_energy_with_the_by_product_in_the_gas_eV": {"r²SCAN+rVV10": 2.77, "rev-vdW-DF2": 2.44, "optB88-vdW": 3.1, "HSE06-D3(BJ)": 2.74, "ωB97M-V": 3.07, "spread": "0.66 eV (24%)"}, "vibrations": "calculated", "log10_rate_per_molecule_per_second": {"r²SCAN+rVV10": [-9.2, -3.2, 0.0], "rev-vdW-DF2": [-5.4, 1.2], "optB88-vdW": [-13.2, -6.3, -1.7], "HSE06-D3(BJ)": [-8.9, -2.9, 0.4], "ωB97M-V": [-12.9, -6.1, -1.5]}, "notes_on_the_results": {"doubts": ["Its saddle is very loose, or another motion's.", "The layer is crowded, in that its weakest molecule gains 1.1 eV less than a lone one in r²SCAN+rVV10. Any one molecule's loss can relieve that, so a fast loss may only thin the layer."]}}, "loss_by_H₂O": {"equation": "C₈H₁₈O₃P* + H₂O → OctPO₃H₂ + OH*", "doubts": ["Where a top has no imaginary vibration, its softest one is taken as the reaction's.", "Some of these results are doubtful; see the notes after them."], "vibrations": "calculated", "notes_on_the_results": {"doubts": ["A stretch of its way has no located saddle, and a higher one may lie there.", "Its top has no imaginary vibration among the atoms that were moved, so it's very flat, or needs more of the face to move.", "The layer is crowded, in that its weakest molecule gains 1.1 eV less than a lone one in r²SCAN+rVV10. Any one molecule's loss can relieve that, so a fast loss may only thin the layer."]}}, "notes_on_the_results": {"doubts": ["A lone molecule's first product reacted further as DFT relaxed it, and the layer is of what it became. In a crowded layer that might not happen.", "Its first molecule's energy is -2.10 eV in r²SCAN+rVV10, where the separate calculation of its reactions on the clean face gave -2.58, at another site or in another pose or cell."]}}}, "precursor_on_a_full_layer": {"Ru(0001)": {"note": "These take the layer as given, though r²SCAN+rVV10 doesn't show it to stay at 350 °C.", "cell": "1.57 nm², with 370 atoms in the slab and its layer, 2×2 k-points and a cutoff of 540 eV", "whole_molecule": {"held_by": "no bond or hydrogen bond, going by distances", "shortest_distances_Å": {"its H to an inhibitor's H": 2.16}, "height_of_its_Hf_above_the_undisturbed_layer's_highest_heavy_atom_Å": 3.5, "bader_charge_of_the_bound_molecule_e": 0.01, "binding_energy_eV": {"r²SCAN+rVV10": -0.5, "rev-vdW-DF2": -0.43, "optB88-vdW": -0.69, "spread": "0.26 eV (52%)"}, "vibrations": "estimated", "desorption": {"log10_rate_constant_per_second": {"r²SCAN+rVV10": ["at once", "at once", "at once"], "rev-vdW-DF2": ["at once", "at once", "at once"], "optB88-vdW": [12.2, "at once", "at once"]}}}}, "HfO₂": {"note": "These take the layer as given, though r²SCAN+rVV10 doesn't show it to stay at 350 °C.", "cell": "1.19 nm², with 273 atoms in the slab and its layer, 1×1 k-points and a cutoff of 540 eV", "not_searched": ["The clean face's reaction O–H* + HfCp(NMe₂)₃ → O–Hf(NMe₂)₃* + CpH wasn't searched here.", "The clean face's reaction HfCp(NMe₂)₃ → Hf(C₅H₅)(NMe₂)₂* + NMe₂* wasn't searched here."], "whole_molecule": {"held_by": "no bond or hydrogen bond, going by distances", "shortest_distances_Å": {"its H to an inhibitor's H": 2.27}, "height_of_its_Hf_above_the_undisturbed_layer's_highest_heavy_atom_Å": 2.4, "bader_charge_of_the_bound_molecule_e": 0.02, "binding_energy_eV": {"r²SCAN+rVV10": -0.63, "rev-vdW-DF2": -0.57, "optB88-vdW": -0.87, "HSE06-D3(BJ)": -0.61, "ωB97M-V": -0.73, "spread": "0.30 eV (48%)"}, "vibrations": "estimated", "desorption": {"log10_rate_constant_per_second": {"r²SCAN+rVV10": [12.9, "at once", "at once"], "rev-vdW-DF2": ["at once", "at once", "at once"], "optB88-vdW": [10.1, 11.8, 13.0], "HSE06-D3(BJ)": ["at once", "at once", "at once"], "ωB97M-V": [11.7, "at once", "at once"]}}}, "notes_on_the_results": {"doubts": ["The search met a form of the layer that lies 0.43 eV below the one that it was given, and its energies count from that."]}}}, "precursor_on_a_layer_with_one_molecule_missing": {"Ru(0001)": {"note": "These take the layer as given, though r²SCAN+rVV10 doesn't show it to stay at 350 °C.", "cell": "1.57 nm², with 340 atoms in the slab and its layer, 2×2 k-points and a cutoff of 540 eV", "whole_molecule": {"held_by": "no bond or hydrogen bond, going by distances", "shortest_distances_Å": {"its H to an inhibitor's H": 2.29}, "height_of_its_Hf_above_the_undisturbed_layer's_highest_heavy_atom_Å": 1.2, "bader_charge_of_the_bound_molecule_e": 0.01, "binding_energy_eV": {"r²SCAN+rVV10": -0.74, "rev-vdW-DF2": -0.66, "optB88-vdW": -1.01, "spread": "0.35 eV (47%)"}, "vibrations": "estimated", "desorption": {"log10_rate_constant_per_second": {"r²SCAN+rVV10": [11.6, "at once", "at once"], "rev-vdW-DF2": [12.6, "at once", "at once"], "optB88-vdW": [8.4, 10.5, 11.8], "spread": [4.2, null, null]}}}, "notes_on_the_results": {"doubts": ["The search met a form of the layer that lies 0.54 eV below the one that it was given, and its energies count from that."]}}, "HfO₂": {"note": "These take the layer as given, though r²SCAN+rVV10 doesn't show it to stay at 350 °C.", "cell": "1.19 nm², with 245 atoms in the slab and its layer, 1×1 k-points and a cutoff of 540 eV", "not_searched": ["The clean face's reaction O–H* + HfCp(NMe₂)₃ → O–Hf(NMe₂)₃* + CpH wasn't searched here.", "The clean face's reaction HfCp(NMe₂)₃ → Hf(C₅H₅)(NMe₂)₂* + NMe₂* wasn't searched here."], "whole_molecule": {"held_by": "no bond or hydrogen bond, going by distances", "shortest_distances_Å": {"its H to an inhibitor's H": 2.19}, "height_of_its_Hf_above_the_undisturbed_layer's_highest_heavy_atom_Å": 0.7, "bader_charge_of_the_bound_molecule_e": 0.02, "binding_energy_eV": {"r²SCAN+rVV10": -0.77, "rev-vdW-DF2": -0.72, "optB88-vdW": -1.1, "HSE06-D3(BJ)": -0.74, "ωB97M-V": -0.88, "spread": "0.38 eV (49%)"}, "vibrations": "estimated", "desorption": {"log10_prefactor_per_second_at_250_C": 19.1, "log10_rate_constant_per_second": {"r²SCAN+rVV10": [11.2, 12.8, "at once"], "rev-vdW-DF2": [11.8, "at once", "at once"], "optB88-vdW": [7.3, 9.6, 11.1], "HSE06-D3(BJ)": [11.6, "at once", "at once"], "ωB97M-V": [10.0, 11.8, 12.9], "spread": [4.5, null, null]}}}, "notes_on_the_results": {"doubts": ["The search met a form of the layer that lies 0.52 eV below the one that it was given, and its energies count from that."]}}}, "comparison": {"about": "These are calculated steps on ideal slabs, and no forecast of whether or where a film grows, even where the methods agree. A rule that we built on such steps called 22 of 50 published cases of selective deposition rightly (44%), where always saying “no selectivity” gets 25. What follows comes from the same states as the rates above. The precursor's uptake is how often an empty site gains it for at least a second. Where the bound molecule stays that long, every collision is assumed to count, less any that a calculated saddle before that state turns back. Otherwise it's the collisions times the chance of its likeliest reaction that leaves its central atom there. It has a range where a product can fall back or carry that atom off, or where the whole molecule, if it ignored its neighbours, would fill most sites but leaves within a second, as the further step that uses that state up takes a second or no time. Where r²SCAN+rVV10 has a by-product leave within that second, its calculated exit is the further step, and gives no range. By our own criterion the inhibitor stays where a lone molecule takes the layer's form within 100 s at 100 Pa, and then can't return to the gas within a second. A form that loses an H to a metal, or an acidic one to a bare metallic nitride's N or a metal's adsorbed O (whose hop to the metal is assumed), stays instead unless it's over 0.2 eV uphill in free energy, with that H adsorbed or gone as H₂ at 0.1 Pa, and always where we lack the H's energy. The layer is then taken to be complete, unless heat removes one of its molecules, or takes one over the top of a scission on a metal (other than a β hydrogen's), within a second, which may only thin it, and the precursor then has no rate. Nor has it where a form that wouldn't last crosses such a top, or loses one of two fragments other than H, sooner than it returns to the gas. Otherwise, where no form stays the surface is taken to be clean, though a few molecules may still break there, and where only another form does, whose layer wasn't calculated, the precursor has no rate. A layer is full by our own cut-off on what a further molecule gains, and a missing molecule's site is as it was before the inhibitor came. Further bonds, cross-links and reactions of a molecule's leftover ligands are left out, and only a few sorts of loss were searched. A form that has given off a by-product is assumed not to return, though on a hydroxylated oxide it might, by taking a neighbouring OH's proton.", "the_inhibitor's_fate": {"Ru(0001)": {"note": "These leave out a possible way of decomposing, which wasn't searched.", "r²SCAN+rVV10": ["stays", "stays", "thins or decomposes"], "rev-vdW-DF2": ["stays", "thins or decomposes", "thins or decomposes"], "optB88-vdW": ["stays", "thins or decomposes", "thins or decomposes"]}, "HfO₂": {"r²SCAN+rVV10": ["stays as fragments", "stays as fragments", "thins or decomposes"], "rev-vdW-DF2": ["stays as fragments", "stays as fragments", "thins or decomposes"], "optB88-vdW": ["stays as fragments", "stays as fragments", "stays as fragments"], "HSE06-D3(BJ)": ["stays as fragments", "stays as fragments", "thins or decomposes"], "ωB97M-V": ["stays as fragments", "stays as fragments", "stays as fragments"]}}, "log10_of_the_precursor's_uptake_on_Ru(0001)_over_that_on_HfO₂": {"without the inhibitor": {"r²SCAN+rVV10": [0.0, 0.0, 0.0], "rev-vdW-DF2": [0.0, 0.0, 0.3], "optB88-vdW": [0.0, 0.0, 0.0], "spread": [0.0, 0.0, 0.3]}}, "at_250_C": {"the inhibitor": "By r²SCAN+rVV10, on Ru(0001) the inhibitor stays, and on HfO₂ it stays as fragments. On Ru(0001) heat breaks up a better-held molecule of the layer in very roughly 10^1 s (3 PC₈H₁₈O₃* → P₂C₁₆H₃₅O₅* + PC₈H₁₇O₃* + H₂O*, +0.8 eV), though its fragments may rejoin. What that leaves can differ from the calculated gap. On Ru(0001) the layer may decompose far sooner than calculated, by a scission that wasn't searched. On Ru(0001) no rate is given for the layer's loss by H₂O. On HfO₂ the layer is of what a lone molecule went on to become (OctPO₃H₂ + OH* → PC₈H₁₇O₃* + H* + H₂O) after condensation of its O–H with the face's O–H group, which might not happen in a crowd. By rev-vdW-DF2 and optB88-vdW, on Ru(0001) it thins or decomposes. The film's own surface is like HfO₂, so in this model further doses of the inhibitor would fare on the film as they do there.", "without the inhibitor": "By r²SCAN+rVV10, on Ru(0001) the precursor binds by 3.5 eV and stays, and is assumed to be taken up at every collision, which is an upper limit, as any barrier on its way in is left out. On HfO₂ the precursor is taken up by reacting (O–H* + HfCp(NMe₂)₃ → O–Hf(C₅H₅)(NMe₂)₂* + HNMe₂), at about 10^4 s⁻¹. Its calculated uptake is within tenfold on the two by all 3 methods. It's over 1 s⁻¹ on both by all 3 methods."}}, "run_times": {"about": "Measured hours of all the calculations that this pair draws on, most of which other records share. A card is a GPU.", "programs": ["dft", "dft", "PET-MAD-S 1.6.0", "dft-python", "simple-dftd3 1.7"], "r²SCAN+rVV10": {"core_hours": 5172.31, "card_hours": 0.13}, "rev-vdW-DF2": {"core_hours": 411.75}, "optB88-vdW": {"core_hours": 567.89}, "HSE06-D3(BJ)": {"core_hours": 375.99, "card_hours": 0.1}, "ωB97M-V": {"core_hours": 1373.28, "card_hours": 0.25}, "searches, and other runs": {"core_hours": 2670.62, "card_hours": 0.41}}}